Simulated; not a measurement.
{"formula": "C23H14O", "space_group": "P-1", "property": "spin–orbit splittings at the band edges", "method": {"name": "r²SCAN with spin–orbit coupling", "program": "dft", "known_error": "In our tests on 11 semiconductors with no atom heavier than tellurium, r²SCAN's split-off energies were typically 5% under the measured ones (in Carrier and Wei, arXiv:cond-mat/0403409), while its gaps are usually too narrow, and its spin splittings have had only one test against measurement (Sakano et al., arXiv:1205.3005)."}, "notes": ["The bands, and so the gap, were made self-consistent with spin–orbit coupling, with no atom moved.", "The crystal has an inversion, which with time reversal keeps every level twofold, so no band's spins are split.", "Coordinates of k are in the reciprocal axes of the conventional cell."], "caution": "The crystal's structure or ground state is in some doubt; see the notes after the results.", "structure": {"cell": {"a": 7.897, "b": 9.438, "c": 9.7, "alpha": 101.34, "beta": 95.61, "gamma": 92.74}, "sites": [["C", "2i", 0.0142, 0.4676, 0.1679], ["C", "2i", 0.0814, 0.8153, 0.9712], ["C", "2i", 0.0889, 0.2371, 0.0431], ["C", "2i", 0.1013, 0.2607, 0.4532], ["C", "2i", 0.1206, 0.0053, 0.3396], ["C", "2i", 0.137, 0.3789, 0.1126], ["C", "2i", 0.1428, 0.3737, 0.5676], ["C", "2i", 0.1571, 0.5833, 0.8474], ["C", "2i", 0.1613, 0.1241, 0.4559], ["C", "2i", 0.1824, 0.8737, 0.3417], ["C", "2i", 0.2036, 0.7256, 0.918], ["C", "2i", 0.2474, 0.357, 0.6874], ["C", "2i", 0.2669, 0.1036, 0.577], ["C", "2i", 0.2863, 0.8484, 0.4619], ["C", "2i", 0.2946, 0.4879, 0.8002], ["C", "2i", 0.3125, 0.2213, 0.6938], ["C", "2i", 0.3275, 0.965, 0.58], ["C", "2i", 0.3492, 0.7131, 0.4674], ["C", "2i", 0.4183, 0.1956, 0.8136], ["C", "2i", 0.4324, 0.9426, 0.7004], ["C", "2i", 0.4499, 0.6921, 0.5863], ["C", "2i", 0.4746, 0.062, 0.816], ["C", "2i", 0.4922, 0.8057, 0.7011], ["H", "2i", 0.0501, 0.5786, 0.2204], ["H", "2i", 0.0215, 0.2764, 0.3606], ["H", "2i", 0.0389, 0.0233, 0.2489], ["H", "2i", 0.119, 0.9256, 0.0258], ["H", "2i", 0.0983, 0.4799, 0.5647], ["H", "2i", 0.1538, 0.7859, 0.2505], ["H", "2i", 0.1839, 0.1679, -0.0019], ["H", "2i", 0.2689, 0.4208, 0.1222], ["H", "2i", 0.3366, 0.7635, 0.9294], ["H", "2i", 0.3199, 0.6247, 0.3764], ["H", "2i", 0.4554, 0.2853, 0.9017], ["H", "2i", 0.4266, 0.2115, 0.2075], ["H", "2i", 0.4432, 0.9561, 0.0936], ["H", "2i", 0.4977, 0.5872, 0.5901], ["O", "2i", 0.4425, 0.5194, 0.8528]], "relaxed_in": "r²SCAN+rVV10", "starting_structure": "a measured one from the Crystallography Open Database"}, "values": {"r²SCAN_gap_without_the_coupling_eV": 1.95, "r²SCAN_gap_with_the_coupling_eV": 1.95, "valence_top_at": "zone-boundary point k = (0.5, −0.5, 0)", "conduction_bottom_at": "near k = (−0.25, 0.33, 0.17)", "valence_spin_splitting_meV": 0, "valence_spin_splitting_coefficient_α_eV_Å": 0, "conduction_spin_splitting_meV": 0, "conduction_spin_splitting_coefficient_α_eV_Å": 0}, "ground_state": {"method": "r²SCAN+rVV10", "program": "dft", "energy_above_hull_meV_per_atom": 164, "magnetic_order": "none"}, "notes_on_the_results": {"notes": ["Without the coupling, neither edge is a threefold level that lies clear of the other bands, so no split-off energy is given.", "The remaining notes are on the crystal's structure and ground state.", "Its volume ends 7% smaller than in the measured structure from which it began. The calculation leaves out thermal and zero-point expansion.", "In our tests on crystals of molecules, so narrow a gap in r²SCAN+rVV10 was typically 25 to 40% narrower than HSE06's, which may itself be too narrow."]}, "run_times": {"this_property": ["r²SCAN single point, 2 runs (76 atoms): 12 s (18 k-points) and 32 s (60 k-points) on 16 vCPUs (Intel Xeon).", "r²SCAN single point with band energies, 2 runs (76 atoms, 18 k-points): 13 s (bands at 54 k-points) and 49 s (bands at 96 k-points) on 16 vCPUs.", "r²SCAN+SOC single point with band energies (76 atoms, 18 k-points, with a search for the band edges over many further k-points): 51 s on 16 vCPUs (Intel Xeon).", "Together these used 42 vCPU-minutes."]}}